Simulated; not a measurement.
{"formula": "MgSe2O5", "space_group": "Pbcn", "property": "electric field gradients and quadrupole couplings", "method": {"name": "r²SCAN", "program": "dft", "known_error": "In our tests on 74 crystals, 83 quadrupole couplings of various elements lay typically 10% from the measured ones, and within 25% four times in five, though small ones can be far off."}, "notes": ["The gradients are for atoms at rest. Vzz is the tensor's principal value of largest size. A coupling is the size of eQVzz/h, for the isotope's tabulated quadrupole moment Q (Stone, IAEA, INDC(NDS)-0833, 2021). A site's number counts its element's sites in the structure's order.", "The remaining notes are on the crystal's structure and ground state.", "The gap in r²SCAN is typically 20 to 30% too narrow, by our tests."], "caution": "Some of these results are doubtful; see the notes after them.", "structure": {"cell": {"a": 6.825, "b": 10.39, "c": 6.044}, "sites": [["Mg", "4c", 0, 0.0601, 0.25], ["Se", "8d", 0.1329, 0.3456, 0.0304], ["O", "4c", 0, 0.4315, 0.25], ["O", "8d", 0.1576, 0.0679, 0.5477], ["O", "8d", 0.1912, 0.2086, 0.1572]], "relaxed_in": "r²SCAN", "starting_structure": "a calculated one from the Materials Project"}, "values": {"sites": {"Mg": {"Vzz_1e21_V_per_m2": -0.46, "asymmetry": 0.34, "Vzz_axis": "at 23° to its shortest bond (to O)", "isotope": "25Mg", "quadrupole_coupling_size_MHz": 2.2, "highest_NQR_line_MHz": 0.646}, "Se": {"Vzz_1e21_V_per_m2": -37.3, "asymmetry": 0.49}, "O1": {"Vzz_1e21_V_per_m2": 14.6, "asymmetry": 0.81, "isotope": "17O", "quadrupole_coupling_size_MHz": 9.02, "highest_NQR_line_MHz": 2.46}, "O2": {"Vzz_1e21_V_per_m2": 14.2, "asymmetry": 0.24, "isotope": "17O", "quadrupole_coupling_size_MHz": 8.79, "highest_NQR_line_MHz": 2.61}, "O3": {"Vzz_1e21_V_per_m2": 13.8, "asymmetry": 0.05, "isotope": "17O", "quadrupole_coupling_size_MHz": 8.55, "highest_NQR_line_MHz": 2.56}}}, "ground_state": {"method": "r²SCAN", "program": "dft", "energy_above_hull_meV_per_atom": 0, "magnetic_order": "none"}, "notes_on_the_results": {"notes": ["Where the asymmetry is near 1, Vzz's sign and axis say little."]}, "run_times": {"this_property": ["r²SCAN single point with electric field gradients (32 atoms, 90 k-points): 8 s on 16 vCPUs (AMD EPYC)."]}}